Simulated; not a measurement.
{"formula": "Mn4SnTe8", "space_group": "R-3m", "property": "electric field gradients and quadrupole couplings", "method": {"name": "r²SCAN+rVV10", "program": "dft", "known_error": "In our tests on 74 crystals, none a known magnet or with a U, 83 quadrupole couplings lay typically 10% from the measured ones, but small ones can be far off, and in four salts with nearly degenerate d orbitals Fe's Mössbauer splittings were mostly 1.6 to 3 times too large."}, "notes": ["The gradients are for atoms at rest. Vzz is the tensor's principal value of largest size. A coupling is the size of eQVzz/h, for the isotope's tabulated quadrupole moment Q (Stone, IAEA, INDC(NDS)-0833, 2021). A site's number counts its element's sites in the structure's order.", "Spin–orbit coupling is left out, which can move the gradients at and beside Sn and Te. In our tests it moved some heavy elements' by next to nothing, and Bi's in Bi₂Se₃ by over half.", "The gradients are those of the magnetic state, whose order, uneven filling of the orbitals or slight distortion can give a site a gradient or an asymmetry that the structure's symmetry forbids. Where it makes a site's atoms differ, the largest is given. An NQR line leaves out the hyperfine field of that order, which would split it.", "The remaining notes are on the crystal's structure and ground state.", "r²SCAN+rVV10 can give a metal moments that are too large, or that the real one lacks, and can choose the wrong order."], "caution": "Some of these results are doubtful; see the notes after them.", "structure": {"cell": {"a": 7.911, "c": 20.911}, "sites": [["Mn", "3a", 0, 0, 0], ["Mn", "9e", 0.5, 0, 0], ["Sn", "3b", 0, 0, 0.5], ["Te", "6c", 0, 0, 0.26], ["Te", "18h", 0.1652, 0.8348, 0.0743]], "relaxed_in": "r²SCAN+rVV10", "starting_structure": "a calculated one from the Alexandria database"}, "values": {"sites": {"Mn1": {"Vzz_1e21_V_per_m2": -0.21, "asymmetry": 0.0, "Vzz_axis": "along c", "isotope": "55Mn", "quadrupole_coupling_size_MHz": 1.65, "highest_NQR_line_MHz": 0.496}, "Mn2": {"Vzz_1e21_V_per_m2": -0.36, "asymmetry": 0.35, "Vzz_axis": "at 13° to its shortest bond (to Te)", "isotope": "55Mn", "quadrupole_coupling_size_MHz": 2.86, "highest_NQR_line_MHz": 0.838}, "Sn": {"Vzz_1e21_V_per_m2": -2.81, "asymmetry": 0.0}, "Te1": {"Vzz_1e21_V_per_m2": -7.39, "asymmetry": 0.0}, "Te2": {"Vzz_1e21_V_per_m2": 8.5, "asymmetry": 0.37}}}, "ground_state": {"method": "r²SCAN+rVV10", "program": "dft", "energy_above_hull_meV_per_atom": 53, "magnetic_order": "ferromagnetic"}, "notes_on_the_results": {"notes": ["At Mn1, a coarser mesh of k-points changes the gradient by 21%.", "At Mn2, a coarser mesh of k-points changes the gradient by 9%.", "By Löwdin's projections, Mn1's d orbitals hold 5.48 electrons, and dxy + dx²−y² − (dxz + dyz)/2 − dz² is 0.00, with z along the axis of Vzz; Mn2's d orbitals hold 5.45 electrons, and dxy + dx²−y² − (dxz + dyz)/2 − dz² is 0.00, with z along the axis of Vzz. These counts move charge from anions to cations, so they compare only between sites with like neighbours, and to about 0.03 electron. A positive imbalance makes Vzz more positive, but uneven p orbitals, which aren't counted, often outweigh it.", "At Sn, Te1 and Te2, a coarser mesh of k-points may change the gradient by up to a quarter, or by 0.04 × 10²¹ V/m² where it is small."]}, "run_times": {"this_property": ["r²SCAN+rVV10 single point with electric field gradients, 2 runs (13 atoms, spin-polarised): 56 s (320 k-points) and 86 s (8×8×8 k-mesh) on 16 vCPUs (Intel Xeon).", "r²SCAN+rVV10 single point (13 atoms, 320 k-points, spin-polarised): 78 s on 16 vCPUs (Intel Xeon).", "Together these used 59 vCPU-minutes."]}}